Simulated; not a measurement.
{"formula": "Na2Ir(OH)6", "space_group": "P-1", "property": "relaxed structure and formation energy", "method": {"name": "r²SCAN+rVV10", "program": "The DFT code, and the DFT code for spin–orbit coupling, in r²SCAN's locally collinear form", "known_error": "On layered crystals in our tests, it missed measured formation enthalpies by 0.08 eV per atom and volumes by 1.9% on average. Its competing phases and elements may have used any of our builds. Put on one zero, their energies agreed within 0.13 meV per atom in nine of ten, but about one magnetic run in fifty ended in another state."}, "notes": ["A learned potential took the relaxation's first steps, and DFT finished it. No distortion of lower symmetry was looked for, except any that an order of spins or orbitals brings, so the crystal may be unstable against one.", "The values with spin–orbit coupling rest on a further run, with no atom moved and the spins started along c. All the others leave it out.", "The hull is built from a list of measured and predicted phases of these elements, in the same method. Most of those were relaxed by a learned potential and then loosely by DFT, which in a few left the potential's cell as it was.", "In our tests the cohesive energies of 22 transition metals missed by 0.4 eV per atom on average, and a compound carries its elements' errors in proportion.", "The formation energy leaves out zero-point energy, which matters with so much hydrogen.", "A label such as O1 counts that element's sites, in the structure's order.", "The formation energy is relative to bcc Na, fcc Ir, O₂ molecules and H₂ molecules.", "Our list of phases has no other structure of this formula, so none was compared.", "Its gap is called direct or indirect in the zone of the magnetic cell, which is twice as large as the crystal's primitive cell and folds its bands.", "Without a U, the gap in r²SCAN+rVV10 of a compound with moments on an open d shell can be several times too narrow.", "The magnetic orders were compared without spin–orbit coupling, which is strong on Ir, and can change which is lowest.", "r²SCAN+rVV10 can choose the wrong magnetic order, or give one to a crystal that really has none."], "values": {"formation_energy_eV_per_atom": -1.216, "energy_above_hull_meV_per_atom": 21, "cohesive_energy_eV_per_atom": 3.95, "band_gap_eV": 0.58, "gap_is_direct": false, "least_direct_gap_eV": 0.61, "density_g_per_cm3": 4.25, "volume_Å3_per_atom": 8.87, "magnetic_order": "antiferromagnetic", "kind_of_order_is_decided_in_this_method": true, "net_moment_μB_per_formula_unit": 0.0, "formation_energy_with_spin_orbit_eV_per_atom": -1.226, "band_gap_with_spin_orbit_eV": 0.71, "dimensions_of_bonding": 2, "is_polar": false, "nearest_neighbours_Å": {"O–H": 0.97, "Ir–O": 1.99, "Na–O": 2.32}, "neighbours": {"Na": "6 O at 2.32 to 2.39 Å [NaO₆ octahedron, angles 72 to 100°]", "Ir": "6 O (2 at 1.99, 2 at 2.00 and 2 at 2.05 Å) [IrO₆ octahedron]", "O1, O2 and O3": "1 H at 0.97 Å, 1 Ir at 1.99 to 2.05 Å and 2 Na at 2.32 to 2.39 Å", "H1, H2 and H3": "1 O at 0.97 Å, facing 1 O at 2.27 to 2.32 Å (O–H···O 119 to 152°)"}, "shortest_distances_of_other_pairs_Å": {"Na–Na": 3.29, "Na–Ir": 3.33}, "lowest_mixture_of_other_formulas": [{"formula": "NaOH·H2O", "space_group": "P-1", "share_of_atoms": 0.8, "formation_energy_eV_per_atom": -1.3, "structure_is_by_analogy": true}, {"formula": "IrO2", "space_group": "P4_2/mnm", "share_of_atoms": 0.2, "formation_energy_eV_per_atom": -0.987, "structure_is_from": "the Materials Project"}], "energy_above_that_mixture_meV_per_atom": 21}, "structure": {"cell": {"a": 5.643, "b": 5.706, "c": 5.725, "alpha": 60.53, "beta": 61.25, "gamma": 60.99}, "sites": [["Na", "2i", 0.3362, 0.3307, 0.3349], ["Ir", "1a", 0, 0, 0], ["O", "2i", 0.0915, 0.3632, 0.7871], ["O", "2i", 0.2076, 0.9185, 0.6259], ["O", "2i", 0.3733, 0.7912, 0.0753], ["H", "2i", 0.1078, 0.8244, 0.6208], ["H", "2i", 0.1738, 0.3811, 0.8895], ["H", "2i", 0.3749, 0.8598, 0.1991]], "relaxed_in": "r²SCAN+rVV10", "before_relaxation": {"source": "a calculated one from the Open Quantum Materials Database", "space_group": "R-3", "cell": {"a": 5.734, "c": 13.897}, "sites": [["Na", "6c", 0, 0, 0.3336], ["Ir", "3a", 0, 0, 0], ["O", "18f", 0.0006, 0.2936, 0.9182], ["H", "18f", 0.0357, 0.7681, 0.1486]]}}, "notes_on_the_results": {"notes": ["The crystal's relaxation began in space group R-3 with 15 atoms in the primitive cell, and didn't keep that symmetry.", "Through its 6 O, Na shares edges with 3 Na and 3 Ir. Through its 6 O, Ir shares edges with 6 Na.", "The strongest bonds, judged by their lengths, form layers, and the shortest contact between those is H–H at 1.98 Å. Between atoms other than H it is O–O at 2.87 Å.", "Spin–orbit coupling takes its largest spin moment from 0.50 to 0.34 μB.", "The two runs' gaps are 0.74 eV with the coupling and 0.60 eV without it, and the gap that is given adds that change to the ground state's own. The spins' common axis was held where it started, and another may be lower in energy.", "With spin–orbit coupling, Ir's spin density can point many ways within each atom, and r²SCAN has no unique form for that. The run with it takes the locally collinear form, which follows the spin's direction at each point. The gap and Ir's spin can depend strongly on that choice, and on the code. The projected form, which is the DFT code's default and takes only the spin along one axis, tends to give narrower gaps, and the multicollinear form wider ones. None is known to be the most accurate. We haven't tested this form's energies or densities of states against another code."]}, "run_times": {"relaxation_and_ground_state": ["r²SCAN+rVV10 single point, 2 runs (15 atoms, spin-polarised): 14 s (5×5×5 k-mesh, light settings) and 17 s (4×4×4 k-mesh) on 4 vCPUs (AMD EPYC).", "r²SCAN+rVV10 single point, 2 runs (spin-polarised, light settings): 7 s (15 atoms, 6×6×6 k-mesh) and 15 s (30 atoms, 108 k-points) on 16 vCPUs (AMD EPYC).", "r²SCAN+rVV10 relaxation, 2 runs (15 atoms, spin-polarised): 44 s (9×9×9 k-mesh, 2 steps) and 1.9 min (7×7×7 k-mesh, 10 steps) on 16 vCPUs (AMD EPYC).", "r²SCAN+rVV10 single point (15 atoms, 6×6×6 k-mesh, light settings): 9 s on 4 vCPUs (AMD EPYC).", "r²SCAN+rVV10 single point, 6 runs (spin-polarised): from 7 s (15 atoms, 5×5×5 k-mesh, light settings) to 16 s (30 atoms, 108 k-points, light settings) on 16 vCPUs (AMD EPYC), summing to 77 s.", "r²SCAN+rVV10 relaxation, 4 runs (spin-polarised): from 20 s (30 atoms, 150 k-points, 2 steps) to 60 s (30 atoms, 72 k-points, 11 steps) on 16 vCPUs (AMD EPYC), summing to 2.5 min.", "r²SCAN+rVV10 single point with band energies, 2 runs (30 atoms, 150 k-points, spin-polarised): 23 s (bands at 30 k-points) and 52 s (bands at 260 k-points) on 16 vCPUs (AMD EPYC).", "r²SCAN+rVV10 single point with band energies (30 atoms, 48 k-points, bands at 14 k-points, spin-polarised): 1.7 min on 16 vCPUs (Intel Xeon).", "r²SCAN+rVV10+SOC single point with band energies (30 atoms, 48 k-points, bands at 14 k-points, with a search for the band edges over many further k-points): 6.3 min on 16 vCPUs (Intel Xeon).", "Together these used 4.3 vCPU-hours."]}}